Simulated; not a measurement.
{"formula": "RbKMg2Bi2", "space_group": "P4mm", "property": "band gap", "method": {"name": "HSE06, without phonons or spin–orbit coupling, but for the values that name the coupling", "program": "dft", "known_error": "In our tests on 56 compounds of Tl, Pb or Bi, HSE06 without spin–orbit coupling missed the measured gap by 0.5 eV on average, and was usually too wide."}, "notes": ["The change that spin–orbit coupling makes to the gap is from HSE06 made self-consistent with it.", "The gap with the coupling is the one to compare with measurement.", "In our tests on 16 gaps under 4 eV, HSE06 with the coupling was 0.2 eV narrower than measured on average, and it can be 1 eV narrower in an ionic crystal.", "The remaining notes are on the crystal's structure and ground state.", "The ground state's two gaps alone don't show whether spin–orbit coupling has inverted the bands."], "caution": "Some of these results are doubtful; see the notes after them.", "values": {"band_gap_eV": 0.97, "gap_type": "indirect", "valence_top_at": "Z", "conduction_bottom_at": "Γ", "least_direct_gap_eV": 1.01, "least_direct_gap_at": "Γ", "band_gap_with_spin_orbit_eV": 0.35, "least_direct_gap_with_spin_orbit_eV": 0.4}, "structure": {"cell": {"a": 4.909, "c": 8.512}, "sites": [["Rb", "1a", 0, 0, 0], ["K", "1b", 0.5, 0.5, 0.2996], ["Mg", "2c", 0.5, 0, 0.6439], ["Bi", "1a", 0, 0, 0.4426], ["Bi", "1b", 0.5, 0.5, 0.8436]], "relaxed_in": "r²SCAN+rVV10", "starting_structure": "a calculated one from the Open Quantum Materials Database"}, "ground_state": {"method": "r²SCAN+rVV10", "program": "dft", "energy_above_hull_meV_per_atom": 3, "band_gap_eV": 0.89, "band_gap_with_spin_orbit_eV": 0.34, "magnetic_order": "none"}, "notes_on_the_results": {"notes": ["In so narrow a gap the coupling may have inverted the bands, which this calculation doesn't check."]}, "run_times": {"this_property": ["HSE06 single point (6 atoms, 72 k-points): 9 s on 16 vCPUs (AMD EPYC).", "HSE06+SOC single point (6 atoms, 72 k-points): 2.6 min on 16 vCPUs (Intel Xeon).", "Together these used 44 vCPU-minutes."]}}